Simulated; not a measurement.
{"formula": "Ca3InSn3", "space_group": "C2/m", "property": "band gap", "method": {"name": "HSE06, without phonons or spin–orbit coupling", "program": "dft", "known_error": "In our tests HSE06 closed several narrow gaps, of up to 0.3 eV, and an optical one of 0.75 eV. A zero can also be false where the real crystal has a lower symmetry."}, "structure": {"cell": {"a": 11.823, "b": 4.812, "c": 15.144, "beta": 107.26}, "sites": [["Ca", "4i", 0.0105, 0, 0.3751], ["Ca", "4i", 0.1062, 0, 0.9248], ["Ca", "4i", 0.221, 0, 0.2232], ["In", "4i", 0.2877, 0, 0.6139], ["Sn", "4i", 0.3637, 0, 0.4459], ["Sn", "4i", 0.3881, 0, 0.9249], ["Sn", "4i", 0.4991, 0, 0.2238]], "relaxed_in": "r²SCAN", "starting_structure": "a calculated one from the Alexandria database"}, "values": {"band_gap_eV": 0.0, "band_gap_with_spin_orbit_eV": null}, "ground_state": {"method": "r²SCAN", "program": "dft", "energy_above_hull_meV_per_atom": 37, "band_gap_eV": 0.0, "band_gap_with_spin_orbit_eV": 0.0, "magnetic_order": "none"}, "notes_on_the_results": {"notes": ["HSE06 with spin–orbit coupling wasn't run, since so plain a metal would have no gap with it either."]}, "run_times": {"this_property": ["HSE06 single point with band energies (14 atoms, 54 k-points, bands at 10 k-points): 36 s on 32 vCPUs (AMD EPYC)."]}}